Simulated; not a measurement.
{"material": "Re on InP(001)", "family": "semiconductors under one contact", "design": {"semiconductor": "InP", "face": "(001)", "contact": "Re"}, "name": "Re on InP(001)", "semiconductor": "InP", "semiconductor_face": "(001)", "contact": "Re", "contact_structure": "hcp", "contact_space_group": "P6_3/mmc", "spin": "none, so any magnetic order is left out", "terminating_element": null, "segregated_element": null, "method": "Periodic cells of alternating semiconductor and contact, each with two interfaces and its own orientation of the contact, which takes the strain. The learned potential PET-MAD chose each cell's endings and arrangement. Our DFT code then relaxed all but the semiconductor's middle in r²SCAN (PAW, 480 eV). A barrier joins r²SCAN's Fermi level to the bulk's HSE06 band edges through the electrostatic potential in that middle, with spin–orbit coupling in the valence edge. It and the interface energy are means of the cell's two interfaces. The interface energy is against the bulk semiconductor and the strained contact, whose strain energy is the learned potential's, at the chemical potentials given, which are in the middle of any range that is left free, and against the pure element for any added atoms. That with no reservoir has each cell at the potentials that favour it least, of those that the two crystals allow. A relaxation has settled once its forces are under 0.12 eV/Å and the next step promises under 0.03 eV, or once they are under 0.35 eV/Å and two steps have gained under 0.03 eV.", "check_against_measurements": {"summary": "The calculated electron barriers were compared with 84 published values, for cleanly laid metals and a few silicides on 16 semiconductors, and their difference between two semiconductors under one contact was 0.42 eV off (root mean square), or 0.38 eV without two partly finished cases. Diamond, SiC, GaN and ZnO were then set aside, as their barriers had been 0.6 to 1.2 eV off in separate checks of changing the contact, and on the other eleven it was 0.30 eV off, against 0.58 eV for predicting none, with barriers that were 0.16 eV too low on average, and nearly 0.4 eV on ZnS, ZnTe and CdTe. The difference between two contacts on one III–V crystal was worse than predicting none, and so was that between two nitrides or other such compounds on Si or Ge. On Ge, counting a later comparison, six of the seven contacts that were calculated under 0.35 eV measure 0.49 to 0.60. The ordered alloys, InAs, GaSb, AlSb, AlP, BP, BAs, BeTe, CdSe, the polar faces of CdS, compound contacts on any of these but Si and Ge, hole barriers, interface energies and the effect of changing the face are unchecked.", "properties": {"electron barrier": {"bar": "missed, with an error in a change of 0.42 eV, against a bar of 0.40 and 1.50 for predicting no change, once two partly finished cases are counted", "least_change_taken_as_resolved": "0.45 eV"}}, "failed": {"a barrier's change between two contacts on one III–V crystal": "an error in a change of 0.22 eV, against a bar of 0.40 and 0.17 for predicting no change", "a barrier's change between two nitrides or other such compounds on Si or Ge": "an error in a change of 0.36 eV, against a bar of 0.40 and 0.26 for predicting no change"}}, "notes": ["every interface is clean and at 0 K; the search lets the outer 3 to 4 Å of each crystal mix, which for a reactive metal can take up most or all of the contact, as that may be only 11 Å thick", "the search is short and can miss the lowest arrangement, and the barriers have no image lowering or band bending", "the k-mesh is shifted to leave out the zone's centre, so states at a band's very edge aren't sampled; a negative barrier means that the Fermi level lies in the band, and its size is rough", "VASP supplied the band edges' small steps from the k-mesh to the true extrema, and the spin–orbit shift"], "caution": "Some of these results are doubtful; see the notes after them.", "electron_barrier_eV": 0.33, "hole_barrier_eV": 1.0, "hse06_band_gap_eV": 1.34, "interface_energy_J_per_m2": 0.86, "interface_energy_with_no_reservoir_J_per_m2": 1.1, "values_are": "means over the cells", "cells_without_a_result": 0, "barrier_standard_error_eV": 0.1, "barrier_standard_error_is": "from the 0.14 eV by which such a contact's cells usually scatter", "chemical_potentials_against_the_elements_eV": {"In": -0.38, "P": -0.38, "Re": 0.0}, "cells": [{"contact_face": "(0001)", "contact_strains_percent": [4.9, 0.9], "area_angstrom2": 104.6, "formula": "In48P57Re120", "electron_barrier_eV": 0.27, "hole_barrier_eV": 1.07, "interface_energy_J_per_m2": 1.22, "k_mesh": [4, 2, 1], "largest_force_eV_per_angstrom": 0.059, "relaxation_settled": true, "thickest_mixed_layer_angstrom": 0.0, "contact_atoms": 120, "contact_atoms_over_3.6_angstrom_from_the_semiconductors": 90, "structure_from_the_learned_potential": {"lattice_angstrom": [[-8.349, 0.0, 0.0], [-4.174, -12.523, 0.0], [-3.514, -0.315, 42.644]], "species": ["Re", "Re", "Re", "Re", "Re", "Re", "Re", "Re", "Re", "Re", "Re", "Re", "Re", "Re", "Re", "Re", "Re", "Re", "Re", "Re", "Re", "Re", "Re", "Re", "Re", "Re", "Re", "Re", "Re", "Re", "P", "P", "P", "P", "P", "P", "P", "In", "In", "In", "In", "In", "In", "P", "P", "P", "P", "P", "P", "In", "In", "In", "In", "In", "In", "P", "P", "P", "P", "P", "P", "In", "In", "In", "In", "In", "In", "P", "P", "P", "P", "P", "P", "In", "In", "In", "In", "In", "In", "P", "P", "P", "P", "P", "P", "In", "In", "In", "In", "In", "In", "P", "P", "P", "P", "P", "P", "In", "In", "In", "In", "In", "In", "P", "P", "P", "P", "P", "P", "In", "In", "In", "In", "In", "In", "P", "P", "P", "P", "P", "P", "In", "In", "In", "In", "In", "In", "P", "P", "P", "P", "P", "P", "P", "P", "Re", "Re", "Re", "Re", "Re", "Re", "Re", "Re", "Re", "Re", "Re", "Re", "Re", "Re", "Re", "Re", "Re", "Re", "Re", "Re", "Re", "Re", "Re", "Re", "Re", "Re", "Re", "Re", "Re", "Re", "Re", "Re", "Re", "Re", "Re", "Re", "Re", "Re", "Re", "Re", "Re", "Re", "Re", "Re", "Re", "Re", "Re", "Re", "Re", "Re", "Re", "Re", "Re", "Re", "Re", "Re", "Re", "Re", "Re", "Re", "Re", "Re", "Re", "Re", "Re", "Re", "Re", "Re", "Re", "Re", "Re", "Re", "Re", "Re", "Re", "Re", "Re", "Re", "Re", "Re", "Re", "Re", "Re", "Re", "Re", "Re", "Re", "Re", "Re", "Re"], "cartesian_positions_angstrom": [[-6.613, -3.526, -15.904], [-6.608, -8.489, -15.889], [-10.797, -10.968, -15.882], [-9.41, -8.481, -15.846], [-3.813, -3.453, -15.84], [-2.433, -5.98, -15.809], [-5.178, -0.983, -15.807], [-9.404, -3.48, -15.808], [-7.996, -10.989, -15.786], [-8.014, -0.935, -15.788], [-5.229, -5.989, -15.802], [-3.836, -8.461, -15.792], [-8.017, -5.97, -15.792], [-2.426, -0.926, -15.733], [-5.209, -10.994, -15.758], [-6.509, -0.03, -13.794], [-7.997, -7.738, -13.757], [-3.842, -5.122, -13.751], [-5.223, -2.725, -13.746], [-7.91, -2.661, -13.713], [-5.214, -7.638, -13.714], [-6.606, -5.126, -13.73], [-10.812, -7.613, -13.703], [-3.692, -10.074, -13.682], [-2.495, -2.592, -13.636], [-6.598, -10.046, -13.632], [-9.42, -10.073, -13.647], [-9.424, -5.164, -13.605], [-1.029, -0.1, -13.567], [-3.827, -0.163, -13.492], [-7.763, -0.993, -12.067], [-9.294, -3.417, -12.039], [-5.04, -10.854, -11.988], [-8.032, -6.287, -11.954], [-8.067, -10.906, -11.916], [-3.994, -6.573, -11.914], [-4.094, -1.848, -11.841], [-10.64, -10.289, -11.004], [-6.031, -6.185, -10.358], [-10.22, -6.307, -10.412], [-6.184, -1.944, -10.253], [-2.151, -2.156, -10.164], [-6.47, -10.452, -9.968], [-10.396, -8.474, -9.04], [-10.411, -12.262, -8.983], [-6.261, -4.102, -8.875], [-6.269, -8.249, -8.801], [-2.147, -4.302, -8.787], [-2.068, -0.092, -8.685], [-8.415, -8.356, -7.399], [-8.368, -4.178, -7.381], [-4.082, -8.369, -7.453], [-4.216, -4.2, -7.318], [-4.255, 0.022, -7.364], [0.123, 0.022, -7.382], [-8.356, -6.27, -5.923], [-8.329, -2.082, -5.926], [-4.176, -6.313, -5.916], [-4.193, -2.081, -5.91], [-8.347, -10.421, -5.902], [-4.162, -10.419, -5.921], [-6.262, -10.436, -4.428], [-6.262, -6.262, -4.428], [-10.436, -10.436, -4.428], [-2.087, -6.262, -4.428], [-2.087, -2.087, -4.428], [-6.262, -2.087, -4.428], [-6.262, -8.349, -2.952], [-6.262, -4.174, -2.952], [-10.436, -8.349, -2.952], [-2.087, -4.174, -2.952], [-6.262, -12.524, -2.952], [-10.436, -12.524, -2.952], [0.0, 0.0, -1.476], [-4.174, -8.349, -1.476], [-4.174, 0.0, -1.476], [-8.349, -8.349, -1.476], [-8.349, -4.174, -1.476], [-4.174, -4.174, -1.476], [-4.174, -10.436, 0.0], [-4.174, -6.262, 0.0], [-8.349, -10.436, 0.0], [-8.349, -6.262, 0.0], [-8.349, -2.087, 0.0], [-4.174, -2.087, 0.0], [-6.262, -2.087, 1.476], [-10.436, -10.436, 1.476], [-2.087, -2.087, 1.476], [-6.262, -10.436, 1.476], [-6.262, -6.262, 1.476], [-2.087, -6.262, 1.476], [-10.436, -12.524, 2.952], [-10.436, -8.349, 2.952], [-6.262, -12.524, 2.952], [-6.262, -8.349, 2.952], [-6.262, -4.174, 2.952], [-2.087, -4.174, 2.952], [-4.174, -4.174, 4.428], [-4.174, 0.0, 4.428], [-8.349, -4.174, 4.428], [0.0, 0.0, 4.428], [-4.174, -8.349, 4.428], [-8.349, -8.349, 4.428], [-4.169, -2.066, 5.911], [-8.344, -10.452, 5.959], [-8.346, -2.084, 5.908], [-4.137, -10.415, 5.916], [-4.183, -6.285, 5.89], [-8.401, -6.27, 5.901], [-2.129, -6.328, 7.392], [-2.086, -2.068, 7.379], [-6.289, -6.333, 7.309], [-6.259, -1.962, 7.376], [-10.443, -10.399, 7.459], [-6.207, -10.44, 7.392], [-6.38, -8.353, 8.871], [-6.192, -4.172, 8.644], [-1.824, -0.022, 8.885], [-10.578, -12.474, 8.987], [-10.339, -8.325, 9.01], [-2.204, -4.203, 8.816], [-8.24, -12.151, 9.924], [-4.238, -8.348, 10.233], [-8.301, -4.237, 9.995], [-8.298, -8.15, 10.751], [-4.267, -4.299, 10.372], [-8.356, -0.274, 10.916], [-4.328, -6.385, 11.862], [-7.343, -10.415, 11.922], [-4.484, -10.341, 11.948], [-7.594, -5.814, 11.954], [-0.662, -2.893, 12.041], [-5.801, -2.92, 12.022], [-10.165, -10.257, 12.021], [-4.377, -0.67, 12.16], [-5.952, -6.384, 13.604], [-4.54, -8.701, 13.713], [-8.732, -11.307, 13.637], [-7.372, -3.852, 13.539], [-4.471, -3.861, 13.763], [-5.92, -11.296, 13.638], [-11.497, -11.33, 13.702], [-7.372, -8.744, 13.707], [-0.364, -1.189, 13.652], [-3.028, -1.36, 13.863], [-5.997, -1.293, 13.729], [-1.864, -3.825, 13.797], [-10.112, -8.707, 13.796], [-3.106, -6.313, 13.825], [-8.847, -6.331, 13.836], [-5.97, -2.98, 15.794], [-5.961, -7.959, 15.824], [-4.562, -10.434, 15.781], [-7.331, -10.448, 15.788], [-4.611, -5.487, 15.86], [-8.715, -2.922, 15.808], [-1.748, -0.381, 15.887], [-3.205, -2.955, 15.936], [-10.127, -10.463, 15.843], [-7.341, -5.444, 15.843], [-3.192, -7.975, 15.908], [-4.558, -0.446, 15.86], [-8.706, -7.997, 15.92], [-7.349, -0.444, 15.892], [-1.775, -5.41, 15.985], [-3.166, -1.264, 18.068], [-5.952, -1.311, 18.039], [-4.586, -3.799, 18.076], [-0.389, -1.293, 18.073], [-7.356, -3.784, 18.037], [-5.968, -6.31, 18.071], [-1.763, -3.752, 18.09], [-8.721, -6.291, 18.082], [-7.331, -8.817, 18.088], [-3.19, -6.298, 18.093], [-10.129, -8.815, 18.08], [-8.725, -11.297, 18.045], [-4.575, -8.814, 18.082], [-11.529, -11.292, 18.052], [-5.951, -11.278, 18.065], [-3.18, -2.938, 20.246], [-5.961, -2.942, 20.25], [-4.572, -5.442, 20.258], [-8.728, -2.941, 20.277], [-7.344, -5.432, 20.249], [-5.953, -7.946, 20.251], [-1.781, -5.44, 20.246], [-8.74, -7.958, 20.248], [-7.347, -10.468, 20.256], [-3.172, -7.962, 20.25], [-10.125, -10.472, 20.244], [-4.567, -0.438, 20.239], [-4.56, -10.464, 20.265], [-7.337, -0.439, 20.224], [-1.778, -0.427, 20.244], [-3.171, -1.276, 22.44], [-5.95, -1.28, 22.439], [-4.566, -3.784, 22.444], [-0.382, -1.271, 22.432], [-7.335, -3.79, 22.453], [-5.955, -6.29, 22.449], [-1.786, -3.788, 22.448], [-8.734, -6.296, 22.423], [-7.343, -8.808, 22.431], [-3.178, -6.298, 22.422], [-10.131, -8.818, 22.446], [-8.737, -11.316, 22.437], [-4.565, -8.804, 22.442], [-11.513, -11.316, 22.43], [-5.953, -11.307, 22.462], [-3.18, -2.935, 24.632], [-5.945, -2.909, 24.636], [-4.56, -5.439, 24.617], [-8.733, -2.934, 24.597], [-7.35, -5.447, 24.615], [-5.964, -7.946, 24.599], [-1.788, -5.473, 24.59], [-8.736, -7.954, 24.586], [-7.36, -10.457, 24.618], [-3.174, -7.947, 24.616], [-10.13, -10.483, 24.645], [-4.567, -0.436, 24.64], [-4.54, -10.461, 24.613], [-7.33, -0.44, 24.638], [-1.774, -0.458, 24.641]]}, "structure_relaxed_in_r2scan": {"lattice_angstrom": [[-8.349, 0.0, 0.0], [-4.174, -12.523, 0.0], [-3.537, -0.86, 42.505]], "species": ["Re", "Re", "Re", "Re", "Re", "Re", "Re", "Re", "Re", "Re", "Re", "Re", "Re", "Re", "Re", "Re", "Re", "Re", "Re", "Re", "Re", "Re", "Re", "Re", "Re", "Re", "Re", "Re", "Re", "Re", "P", "P", "P", "P", "P", "P", "P", "In", "In", "In", "In", "In", "In", "P", "P", "P", "P", "P", "P", "In", "In", "In", "In", "In", "In", "P", "P", "P", "P", "P", "P", "In", "In", "In", "In", "In", "In", "P", "P", "P", "P", "P", "P", "In", "In", "In", "In", "In", "In", "P", "P", "P", "P", "P", "P", "In", "In", "In", "In", "In", "In", "P", "P", "P", "P", "P", "P", "In", "In", "In", "In", "In", "In", "P", "P", "P", "P", "P", "P", "In", "In", "In", "In", "In", "In", "P", "P", "P", "P", "P", "P", "In", "In", "In", "In", "In", "In", "P", "P", "P", "P", "P", "P", "P", "P", "Re", "Re", "Re", "Re", "Re", "Re", "Re", "Re", "Re", "Re", "Re", "Re", "Re", "Re", "Re", "Re", "Re", "Re", "Re", "Re", "Re", "Re", "Re", "Re", "Re", "Re", "Re", "Re", "Re", "Re", "Re", "Re", "Re", "Re", "Re", "Re", "Re", "Re", "Re", "Re", "Re", "Re", "Re", "Re", "Re", "Re", "Re", "Re", "Re", "Re", "Re", "Re", "Re", "Re", "Re", "Re", "Re", "Re", "Re", "Re", "Re", "Re", "Re", "Re", "Re", "Re", "Re", "Re", "Re", "Re", "Re", "Re", "Re", "Re", "Re", "Re", "Re", "Re", "Re", "Re", "Re", "Re", "Re", "Re", "Re", "Re", "Re", "Re", "Re", "Re"], "cartesian_positions_angstrom": [[-6.58, -3.117, -15.785], [-6.594, -8.07, -15.86], [-10.802, -10.632, -15.884], [-9.403, -8.088, -15.787], [-3.818, -3.098, -15.774], [-2.436, -5.591, -15.778], [-5.184, -0.634, -15.721], [-9.36, -3.087, -15.714], [-8.007, -10.606, -15.714], [-8.008, -0.568, -15.707], [-5.212, -5.598, -15.709], [-3.837, -8.04, -15.722], [-7.99, -5.581, -15.726], [-2.426, -0.559, -15.803], [-5.175, -10.561, -15.715], [-6.521, 0.356, -13.739], [-7.987, -7.333, -13.722], [-3.818, -4.74, -13.676], [-5.195, -2.315, -13.629], [-7.888, -2.191, -13.543], [-5.214, -7.241, -13.64], [-6.619, -4.747, -13.666], [-10.789, -7.204, -13.666], [-3.68, -9.706, -13.69], [-2.478, -2.205, -13.703], [-6.6, -9.607, -13.611], [-9.421, -9.693, -13.652], [-9.436, -4.741, -13.577], [-1.083, 0.337, -13.61], [-3.809, 0.232, -13.502], [-7.916, -0.361, -11.968], [-9.399, -3.039, -11.979], [-5.051, -10.378, -11.961], [-8.158, -5.937, -11.867], [-8.07, -10.537, -11.896], [-3.924, -6.214, -11.849], [-3.85, -1.438, -11.837], [-10.622, -10.425, -10.91], [-6.053, -6.238, -10.396], [-10.233, -6.339, -10.306], [-6.278, -2.321, -10.878], [-2.235, -2.086, -9.937], [-6.484, -10.423, -9.881], [-10.434, -8.515, -8.999], [-10.392, -12.562, -9.179], [-6.243, -4.104, -8.961], [-6.299, -8.21, -8.758], [-2.148, -4.293, -8.733], [-2.048, -0.006, -8.571], [-8.446, -8.35, -7.363], [-8.316, -4.156, -7.403], [-4.112, -8.357, -7.413], [-4.256, -4.18, -7.324], [-4.336, 0.004, -7.407], [0.233, 0.01, -7.427], [-8.357, -6.246, -5.912], [-8.323, -2.07, -5.92], [-4.183, -6.288, -5.897], [-4.191, -2.07, -5.897], [-8.36, -10.441, -5.901], [-4.151, -10.437, -5.919], [-6.262, -10.436, -4.428], [-6.262, -6.262, -4.428], [-10.436, -10.436, -4.428], [-2.087, -6.262, -4.428], [-2.087, -2.087, -4.428], [-6.262, -2.087, -4.428], [-6.262, -8.349, -2.952], [-6.262, -4.174, -2.952], [-10.436, -8.349, -2.952], [-2.087, -4.174, -2.952], [-6.262, -12.524, -2.952], [-10.436, -12.524, -2.952], [0.0, 0.0, -1.476], [-4.174, -8.349, -1.476], [-4.174, 0.0, -1.476], [-8.349, -8.349, -1.476], [-8.349, -4.174, -1.476], [-4.174, -4.174, -1.476], [-4.174, -10.436, 0.0], [-4.174, -6.262, 0.0], [-8.349, -10.436, 0.0], [-8.349, -6.262, 0.0], [-8.349, -2.087, 0.0], [-4.174, -2.087, 0.0], [-6.262, -2.087, 1.476], [-10.436, -10.436, 1.476], [-2.087, -2.087, 1.476], [-6.262, -10.436, 1.476], [-6.262, -6.262, 1.476], [-2.087, -6.262, 1.476], [-10.436, -12.524, 2.952], [-10.436, -8.349, 2.952], [-6.262, -12.524, 2.952], [-6.262, -8.349, 2.952], [-6.262, -4.174, 2.952], [-2.087, -4.174, 2.952], [-4.174, -4.174, 4.428], [-4.174, 0.0, 4.428], [-8.349, -4.174, 4.428], [0.0, 0.0, 4.428], [-4.174, -8.349, 4.428], [-8.349, -8.349, 4.428], [-4.121, -2.065, 5.878], [-8.347, -10.442, 5.978], [-8.298, -2.089, 5.87], [-4.164, -10.403, 5.931], [-4.224, -6.291, 5.885], [-8.415, -6.268, 5.915], [-2.175, -6.355, 7.389], [-2.027, -2.042, 7.327], [-6.309, -6.384, 7.364], [-6.207, -1.99, 7.324], [-10.464, -10.357, 7.479], [-6.216, -10.368, 7.472], [-6.562, -8.316, 9.03], [-6.08, -4.17, 8.623], [-1.676, -0.042, 8.858], [-10.487, -12.5, 8.924], [-10.483, -8.295, 9.075], [-2.158, -4.179, 8.743], [-8.124, -12.244, 9.809], [-4.384, -8.305, 10.358], [-8.237, -4.212, 9.87], [-8.654, -8.137, 11.014], [-4.133, -4.063, 10.37], [-8.135, -0.347, 10.89], [-4.353, -6.128, 11.829], [-7.328, -10.541, 11.82], [-4.681, -10.492, 11.85], [-7.509, -5.763, 11.852], [-0.723, -2.948, 11.926], [-5.954, -2.888, 11.873], [-10.182, -10.467, 11.915], [-4.41, -0.769, 12.052], [-5.992, -6.555, 13.521], [-4.563, -8.867, 13.634], [-8.752, -11.442, 13.561], [-7.39, -3.92, 13.472], [-4.474, -3.938, 13.534], [-5.982, -11.434, 13.656], [-11.549, -11.475, 13.579], [-7.34, -8.916, 13.646], [-0.404, -1.325, 13.614], [-3.058, -1.493, 13.726], [-5.995, -1.398, 13.695], [-1.862, -3.968, 13.693], [-10.134, -8.876, 13.673], [-3.096, -6.478, 13.73], [-8.847, -6.458, 13.661], [-5.953, -3.112, 15.685], [-5.956, -8.089, 15.789], [-4.566, -10.556, 15.685], [-7.341, -10.561, 15.719], [-4.574, -5.602, 15.685], [-8.749, -3.059, 15.679], [-1.78, -0.524, 15.81], [-3.228, -3.088, 15.813], [-10.144, -10.6, 15.731], [-7.348, -5.596, 15.678], [-3.19, -8.115, 15.801], [-4.558, -0.567, 15.74], [-8.72, -8.107, 15.771], [-7.37, -0.566, 15.832], [-1.762, -5.547, 15.844], [-3.167, -1.449, 17.974], [-5.949, -1.462, 17.936], [-4.572, -3.954, 17.986], [-0.389, -1.455, 18.014], [-7.355, -3.937, 17.963], [-5.953, -6.439, 17.964], [-1.773, -3.933, 17.97], [-8.719, -6.465, 18.005], [-7.338, -8.972, 17.999], [-3.177, -6.448, 18.007], [-10.126, -8.956, 17.985], [-8.733, -11.472, 18.006], [-4.562, -8.974, 18.006], [-11.524, -11.46, 17.98], [-5.943, -11.437, 17.965], [-3.178, -3.065, 20.136], [-5.965, -3.069, 20.119], [-4.58, -5.582, 20.156], [-8.744, -3.082, 20.158], [-7.353, -5.56, 20.127], [-5.958, -8.061, 20.096], [-1.792, -5.557, 20.108], [-8.761, -8.073, 20.148], [-7.352, -10.586, 20.156], [-3.177, -8.069, 20.138], [-10.135, -10.593, 20.118], [-4.582, -0.579, 20.141], [-4.586, -10.604, 20.172], [-7.346, -0.569, 20.124], [-1.794, -0.566, 20.107], [-3.165, -1.432, 22.361], [-5.952, -1.447, 22.394], [-4.558, -3.933, 22.341], [-0.383, -1.44, 22.333], [-7.332, -3.936, 22.359], [-5.951, -6.45, 22.383], [-1.774, -3.961, 22.386], [-8.734, -6.441, 22.335], [-7.336, -8.957, 22.332], [-3.17, -6.444, 22.346], [-10.125, -8.971, 22.391], [-8.737, -11.464, 22.336], [-4.558, -8.958, 22.338], [-11.508, -11.458, 22.337], [-5.951, -11.481, 22.399], [-3.19, -3.053, 24.51], [-5.947, -3.077, 24.55], [-4.562, -5.566, 24.498], [-8.754, -3.082, 24.481], [-7.356, -5.566, 24.49], [-5.969, -8.086, 24.493], [-1.795, -5.578, 24.537], [-8.751, -8.066, 24.477], [-7.365, -10.562, 24.487], [-3.183, -8.056, 24.487], [-10.14, -10.619, 24.527], [-4.562, -0.565, 24.526], [-4.562, -10.569, 24.485], [-7.364, -0.559, 24.497], [-1.762, -0.593, 24.562]]}}, {"contact_face": "(10-10)", "contact_strains_percent": [0.9, -6.4], "area_angstrom2": 69.7, "formula": "In33P38Re59", "electron_barrier_eV": 0.4, "hole_barrier_eV": 0.93, "interface_energy_J_per_m2": 0.49, "rough_electron_barriers_at_the_semiconductors_upper_and_lower_faces_from_the_field_in_its_middle_eV": [0.58, 0.23], "k_mesh": [4, 4, 1], "largest_force_eV_per_angstrom": 0.061, "relaxation_settled": true, "thickest_mixed_layer_angstrom": 0.0, "contact_atoms": 59, "contact_atoms_over_3.6_angstrom_from_the_semiconductors": 30, "structure_from_the_learned_potential": {"lattice_angstrom": [[8.349, 0.0, 0.0], [0.0, 8.349, 0.0], [-1.383, -4.152, 37.574]], "species": ["Re", "Re", "Re", "Re", "Re", "Re", "Re", "Re", "Re", "Re", "Re", "Re", "Re", "Re", "Re", "Re", "Re", "Re", "P", "P", "P", "P", "P", "P", "In", "In", "In", "In", "P", "P", "P", "P", "In", "In", "In", "In", "P", "P", "P", "P", "In", "In", "In", "In", "P", "P", "P", "P", "In", "In", "In", "In", "P", "P", "P", "P", "In", "In", "In", "In", "P", "P", "P", "P", "In", "In", "In", "In", "P", "P", "P", "P", "In", "In", "In", "In", "P", "P", "P", "P", "In", "In", "In", "In", "P", "P", "P", "P", "In", "Re", "Re", "Re", "Re", "Re", "Re", "Re", "Re", "Re", "Re", "Re", "Re", "Re", "Re", "Re", "Re", "Re", "Re", "Re", "Re", "Re", "Re", "Re", "Re", "Re", "Re", "Re", "Re", "Re", "Re", "Re", "Re", "Re", "Re", "Re", "Re", "Re", "Re", "Re", "Re", "Re"], "cartesian_positions_angstrom": [[1.39, 2.078, -15.674], [6.942, 2.078, -15.676], [4.167, 2.078, -15.638], [4.165, 6.254, -15.338], [6.945, 6.254, -15.332], [1.389, 6.254, -15.331], [-0.007, 0.114, -14.66], [-0.007, 4.04, -14.663], [2.781, 0.126, -14.61], [5.555, 0.125, -14.611], [2.78, 4.029, -14.612], [5.555, 4.03, -14.614], [6.992, 2.08, -13.07], [1.338, 2.08, -13.064], [-0.006, 6.254, -12.946], [2.76, 6.256, -12.911], [5.576, 6.256, -12.913], [4.167, 2.081, -12.898], [1.355, 8.15, -12.612], [6.98, 8.151, -12.612], [1.357, 4.359, -12.615], [6.979, 4.358, -12.617], [4.168, 8.12, -12.581], [4.168, 4.39, -12.586], [5.837, 2.079, -10.498], [2.494, 2.078, -10.498], [2.279, 6.256, -10.241], [6.066, 6.254, -10.243], [2.122, 0.053, -8.87], [2.122, 4.108, -8.874], [6.228, 4.108, -8.875], [6.228, 0.053, -8.875], [4.175, 4.171, -7.345], [4.176, 8.352, -7.343], [-0.001, 4.146, -7.419], [-0.002, 8.376, -7.418], [4.175, 6.26, -5.893], [4.175, 2.086, -5.886], [0.001, 6.26, -5.954], [0.001, 2.086, -5.912], [6.262, 2.087, -4.428], [6.262, 6.262, -4.428], [2.087, 2.087, -4.428], [2.087, 6.262, -4.428], [6.262, 4.174, -2.952], [6.262, 0.0, -2.952], [2.087, 4.174, -2.952], [2.087, 0.0, -2.952], [0.0, 8.349, -1.476], [0.0, 4.174, -1.476], [4.174, 8.349, -1.476], [4.174, 4.174, -1.476], [0.0, 2.087, 0.0], [0.0, 6.262, 0.0], [4.174, 2.087, 0.0], [4.174, 6.262, 0.0], [2.087, 6.262, 1.476], [2.087, 2.087, 1.476], [6.262, 6.262, 1.476], [6.262, 2.087, 1.476], [2.087, 0.0, 2.952], [2.087, 4.174, 2.952], [6.262, 0.0, 2.952], [6.262, 4.174, 2.952], [4.174, 4.174, 4.428], [4.174, 8.349, 4.428], [0.0, 4.174, 4.428], [0.0, 0.0, 4.428], [4.176, 6.265, 5.916], [4.175, 2.084, 5.868], [0.001, 6.253, 5.916], [0.001, 2.096, 5.918], [6.226, 2.094, 7.364], [6.267, 6.259, 7.407], [2.123, 2.096, 7.365], [2.083, 6.261, 7.406], [6.31, 0.018, 8.871], [2.04, 0.018, 8.87], [6.199, 4.168, 8.898], [2.152, 4.172, 8.9], [8.348, 3.41, 10.114], [4.173, 0.023, 10.252], [-0.002, 0.522, 10.463], [4.174, 4.157, 10.544], [2.604, 6.503, 12.624], [5.747, 6.504, 12.626], [5.737, 1.862, 12.649], [2.61, 1.864, 12.652], [-0.001, 4.221, 12.829], [4.174, 0.013, 12.953], [5.557, 4.188, 13.084], [2.791, 4.189, 13.086], [1.217, 0.003, 13.072], [7.131, 0.006, 13.074], [4.177, 6.155, 14.587], [4.175, 2.214, 14.604], [6.945, 2.18, 14.744], [1.408, 6.191, 14.736], [6.944, 6.19, 14.737], [1.405, 2.179, 14.748], [-0.001, 0.01, 15.46], [2.816, 0.01, 15.452], [5.534, 0.01, 15.452], [5.556, 4.187, 15.669], [2.797, 4.188, 15.67], [0.002, 4.184, 15.694], [5.566, 6.313, 17.122], [5.564, 2.065, 17.133], [2.779, 6.314, 17.122], [2.778, 2.064, 17.134], [-0.001, 6.318, 17.167], [0.0, 2.057, 17.18], [4.176, 0.015, 17.981], [4.175, 4.184, 18.046], [1.397, 0.014, 17.999], [1.389, 4.184, 18.028], [6.953, 0.015, 17.995], [6.961, 4.182, 18.026], [4.165, 6.283, 19.586], [4.168, 2.095, 19.627], [1.4, 6.278, 19.594], [1.396, 2.098, 19.636], [6.954, 6.278, 19.583], [6.955, 2.098, 19.632], [2.786, 0.066, 20.498], [2.784, 4.131, 20.507], [0.002, 0.072, 20.482], [0.001, 4.126, 20.489], [5.562, 0.071, 20.481], [5.561, 4.124, 20.491]]}, "structure_relaxed_in_r2scan": {"lattice_angstrom": [[8.349, 0.0, 0.0], [0.0, 8.349, 0.0], [-1.389, -4.163, 37.58]], "species": ["Re", "Re", "Re", "Re", "Re", "Re", "Re", "Re", "Re", "Re", "Re", "Re", "Re", "Re", "Re", "Re", "Re", "Re", "P", "P", "P", "P", "P", "P", "In", "In", "In", "In", "P", "P", "P", "P", "In", "In", "In", "In", "P", "P", "P", "P", "In", "In", "In", "In", "P", "P", "P", "P", "In", "In", "In", "In", "P", "P", "P", "P", "In", "In", "In", "In", "P", "P", "P", "P", "In", "In", "In", "In", "P", "P", "P", "P", "In", "In", "In", "In", "P", "P", "P", "P", "In", "In", "In", "In", "P", "P", "P", "P", "In", "Re", "Re", "Re", "Re", "Re", "Re", "Re", "Re", "Re", "Re", "Re", "Re", "Re", "Re", "Re", "Re", "Re", "Re", "Re", "Re", "Re", "Re", "Re", "Re", "Re", "Re", "Re", "Re", "Re", "Re", "Re", "Re", "Re", "Re", "Re", "Re", "Re", "Re", "Re", "Re", "Re"], "cartesian_positions_angstrom": [[1.386, 2.083, -15.671], [6.948, 2.079, -15.674], [4.168, 2.078, -15.64], [4.167, 6.254, -15.36], [6.939, 6.252, -15.38], [1.396, 6.256, -15.382], [-0.006, 0.097, -14.672], [-0.005, 4.061, -14.674], [2.782, 0.13, -14.594], [5.552, 0.128, -14.598], [2.785, 4.028, -14.596], [5.552, 4.029, -14.6], [6.997, 2.079, -13.094], [1.337, 2.082, -13.09], [-0.006, 6.255, -12.95], [2.749, 6.253, -12.91], [5.586, 6.251, -12.912], [4.17, 2.079, -12.897], [1.331, 8.154, -12.608], [7.004, 8.153, -12.613], [1.332, 4.356, -12.613], [7.005, 4.354, -12.611], [4.169, 8.118, -12.59], [4.169, 4.387, -12.589], [5.898, 2.082, -10.52], [2.447, 2.082, -10.521], [2.212, 6.255, -10.224], [6.138, 6.257, -10.227], [2.104, 0.074, -8.886], [2.104, 4.089, -8.885], [6.246, 4.091, -8.888], [6.246, 0.074, -8.886], [4.175, 4.165, -7.371], [4.175, 8.353, -7.371], [-0.0, 4.133, -7.408], [0.0, 8.385, -7.408], [4.174, 6.259, -5.911], [4.175, 2.085, -5.894], [-0.0, 6.259, -5.955], [-0.0, 2.085, -5.892], [6.262, 2.087, -4.428], [6.262, 6.262, -4.428], [2.087, 2.087, -4.428], [2.087, 6.262, -4.428], [6.262, 4.174, -2.952], [6.262, 0.0, -2.952], [2.087, 4.174, -2.952], [2.087, 0.0, -2.952], [0.0, 8.349, -1.476], [0.0, 4.174, -1.476], [4.174, 8.349, -1.476], [4.174, 4.174, -1.476], [0.0, 2.087, 0.0], [0.0, 6.262, 0.0], [4.174, 2.087, 0.0], [4.174, 6.262, 0.0], [2.087, 6.262, 1.476], [2.087, 2.087, 1.476], [6.262, 6.262, 1.476], [6.262, 2.087, 1.476], [2.087, 0.0, 2.952], [2.087, 4.174, 2.952], [6.262, 0.0, 2.952], [6.262, 4.174, 2.952], [4.174, 4.174, 4.428], [4.174, 8.349, 4.428], [0.0, 4.174, 4.428], [0.0, 0.0, 4.428], [4.174, 6.271, 5.907], [4.174, 2.083, 5.868], [0.0, 6.254, 5.916], [-0.0, 2.1, 5.924], [6.22, 2.104, 7.376], [6.262, 6.263, 7.404], [2.129, 2.104, 7.376], [2.088, 6.262, 7.404], [6.328, 0.018, 8.867], [2.023, 0.018, 8.866], [6.186, 4.184, 8.897], [2.162, 4.184, 8.897], [8.349, 3.416, 10.097], [4.176, 0.016, 10.22], [0.002, 0.543, 10.479], [4.174, 4.159, 10.566], [2.588, 6.487, 12.611], [5.764, 6.488, 12.611], [5.747, 1.854, 12.642], [2.603, 1.854, 12.643], [0.001, 4.204, 12.835], [4.174, -0.004, 12.93], [5.574, 4.175, 13.093], [2.774, 4.175, 13.094], [1.209, -0.007, 13.07], [7.142, -0.006, 13.072], [4.176, 6.161, 14.554], [4.175, 2.193, 14.571], [6.952, 2.158, 14.741], [1.406, 6.203, 14.736], [6.944, 6.203, 14.737], [1.398, 2.154, 14.743], [-0.0, 0.001, 15.484], [2.817, 0.001, 15.492], [5.534, 0.003, 15.491], [5.554, 4.176, 15.656], [2.798, 4.178, 15.66], [0.001, 4.171, 15.704], [5.567, 6.302, 17.092], [5.566, 2.056, 17.105], [2.78, 6.305, 17.091], [2.779, 2.054, 17.101], [0.005, 6.299, 17.172], [0.001, 2.065, 17.202], [4.174, 0.013, 17.989], [4.175, 4.164, 18.049], [1.393, 0.01, 18.027], [1.401, 4.169, 18.04], [6.956, 0.007, 18.007], [6.953, 4.173, 18.025], [4.166, 6.269, 19.568], [4.161, 2.09, 19.629], [1.396, 6.268, 19.586], [1.399, 2.092, 19.646], [6.951, 6.271, 19.562], [6.956, 2.092, 19.644], [2.785, 0.038, 20.51], [2.788, 4.141, 20.521], [0.0, 0.044, 20.492], [-0.0, 4.133, 20.49], [5.563, 0.044, 20.486], [5.551, 4.133, 20.497]]}}], "notes_on_the_results": {"notes": ["in cells 1 and 2 the two interfaces together are rich in the semiconductor's anions, as the search could choose among a face's endings and add atoms; a real contact with fewer to draw on could have another barrier", "the search could add or remove atoms at the chemical potentials given, as if from a reservoir, and the interface energy includes what that gained; had the two crystals been their only source, with pure elements left over, the same cells would give 1.10 J/m², or less if those elements reacted in turn"]}, "run_times": ["structure search with the learned potential PET-MAD, 5 runs (130 to 225 atoms): 1,109 to 1,715 s each on 16 vCPUs (AMD EPYC).", "r²SCAN relaxation in our DFT code (225 atoms): 1,486 s on 60 vCPUs (AMD EPYC).", "r²SCAN single point in our DFT code (225 atoms): 455 s on 60 vCPUs (AMD EPYC).", "r²SCAN relaxation in our DFT code (130 atoms): 150 s on 16 vCPUs (AMD EPYC).", "r²SCAN single point in our DFT code (130 atoms): 226 s on 16 vCPUs (AMD EPYC)."]}